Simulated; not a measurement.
{"formula": "RbLiZnPo2", "space_group": "I-4m2", "property": "effective masses", "method": {"name": "r²SCAN+rVV10 without spin–orbit coupling or phonons, as the bare bands' conductivity masses, averaged over each edge's carriers at 300 K", "program": "The DFT code and BoltzTraP2 26.3.1", "known_error": "In our tests on two lead chalcogenides, of whose gaps spin–orbit coupling takes much, masses without it were about four times the measured ones or more."}, "notes": ["A carrier's mass is the harmonic mean over directions.", "The distance to the next band is the least at one k-point, among the states within 0.1 eV of the edge.", "Coordinates of k are in the reciprocal axes of the conventional cell.", "The remaining notes are on the crystal's structure and ground state.", "Nearly all the compounds of Po from which the hull is built are copies of like elements' compounds, so a missing competing phase is likelier than usual.", "The ground state's two gaps alone don't show whether spin–orbit coupling has inverted the bands.", "Without spin–orbit coupling, the gap in r²SCAN+rVV10 of a compound of Pb, Bi or Po can be far wider than the real one, as it is in PbTe and Bi₂Te₃.", "With spin–orbit coupling a gap in r²SCAN+rVV10 is usually too narrow, unless the bands are inverted, so it needn't be nearer the real one than the gap without."], "caution": "Some of these results are doubtful; see the notes after them.", "values": {"electron_mass_mₑ": 0.12, "electron_masses_by_direction_mₑ": {"in the ab plane": 0.13, "along c": 0.11}, "electron_density_of_states_mass_mₑ": 0.12, "effective_density_of_conduction_states_at_300_K_per_cm3": 9.8e+17, "conduction_bottom_at": "Γ", "distance_to_the_next_conduction_band_eV": 1.58, "hole_mass_mₑ": 0.76, "hole_masses_by_direction_mₑ": {"in the ab plane": 0.72, "along c": 0.88}, "hole_density_of_states_mass_mₑ": 4.9, "effective_density_of_valence_states_at_300_K_per_cm3": 2.7e+20, "valence_top_at": "near k = (0.07, 0.07, 0)", "distance_to_the_next_valence_band_eV": 0.0}, "structure": {"cell": {"a": 4.518, "c": 15.294}, "sites": [["Rb", "2a", 0, 0, 0], ["Li", "2c", 0, 0.5, 0.25], ["Zn", "2d", 0, 0.5, 0.75], ["Po", "4e", 0, 0, 0.3592]], "relaxed_in": "r²SCAN+rVV10", "starting_structure": "a guess, made by putting other elements into another crystal's structure, with its cell estimated from like compounds, by learned potentials and a fit to DFT's volumes"}, "ground_state": {"method": "r²SCAN+rVV10", "program": "dft", "energy_above_hull_meV_per_atom": 0, "magnetic_order": "none"}, "notes_on_the_results": {"notes": ["Spin–orbit coupling, which is left out, takes much of HSE06's gap, so the real masses may be far from these, and even several times lighter."]}, "run_times": {"this_property": ["r²SCAN+rVV10 single point with band energies, 3 runs (5 atoms, 75 k-points): from 9 s (bands at 1 k-point) to 52 s (bands at 185 k-points) on 4 vCPUs, summing to 81 s.", "r²SCAN+rVV10 single point with band energies, 4 runs (5 atoms, 75 k-points): from 13 s (bands at 249 k-points) to 21 s (bands at 320 k-points) on 16 vCPUs, summing to 73 s.", "BoltzTraP2, band interpolation and Boltzmann transport (5 atoms, 4 bands, 706 irreducible k-points): 25 s on 4 vCPUs (AMD EPYC).", "Together these used 27 vCPU-minutes."]}}